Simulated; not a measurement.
{"formula": "Ba3IrO6", "space_group": "P4/mnc", "property": "phonon spectrum", "method": {"name": "harmonic phonons by finite displacements in r²SCAN", "program": "Our DFT code for the forces and phonopy 4.13 for the interpolation, with our own scripts for the force constants and sums", "known_error": "In our tests of r²SCAN, 11 of 136 crystals with a measured structure had an imaginary mode, and in 7 crystals whose lowest mode was at 20i to 73i cm⁻¹, VASP's lay within 9 cm⁻¹ of it."}, "notes": ["The force constants are from frozen waves at 6 distinct wavevectors, on a superlattice that is at least 12 Å across.", "Its magnetic state has less symmetry than its space group, as has any distortion that comes with it, which can split modes, and where it makes two kinds of one named point, the softer is listed.", "The LO–TO splitting is from Born charges and ε∞ found by perturbation theory in our DFT code with PBEsol+U, on the crystal as relaxed in PBEsol+U, with a U of 2.5 eV on Ir, so the longitudinal modes and the highest frequency are less sure than the rest.", "The zone's boundary is listed only where a wave doubles the cell.", "The dispersion's lines are in the reciprocal axes of the conventional cell, and run from Γ up to the wave that doubles the primitive cell. A point with * is interpolated, which is least sure for the lowest branches, and can make a real mode imaginary. At ζ = 0 the longitudinal modes have their shift for that direction. The moments make some equivalent directions unlike. Each line is only one of those, and its indices don't say which.", "A negative frequency is an imaginary one.", "The values leave out spin–orbit coupling.", "The remaining notes are on the crystal's structure and ground state.", "The magnetic orders were compared without spin–orbit coupling, which is strong on Ir, and can change which is lowest.", "r²SCAN can choose the wrong magnetic order, or give one to a crystal that really has none."], "caution": "Some of these results are doubtful; see the notes after them.", "structure": {"cell": {"a": 6.134, "c": 8.931}, "sites": [["Ba", "2a", 0, 0, 0], ["Ba", "4d", 0, 0.5, 0.25], ["Ir", "2b", 0, 0, 0.5], ["O", "4e", 0, 0, 0.2821], ["O", "8h", 0.2229, 0.3521, 0]], "relaxed_in": "r²SCAN", "starting_structure": "a calculated one from the Alexandria database"}, "values": {"has_imaginary_modes": true, "most_imaginary_frequency_cm-1": -78, "most_imaginary_at": "Γ", "highest_frequency_cm-1": 733, "optical_frequencies_at_gamma_cm-1": [-78, -78, 6, 9, 37, 38, 58, 58, 66, 86, 87, 94, 95, 101, 101, 106, 110, 122, 124, 132, 132, 134, 135, 151, 160, 166, 180, 230, 233, 235, 248, 250, 284, 318, 323, 324, 333, 334, 338, 339, 348, 348, 371, 390, 403, 539, 544, 544, 552, 552, 553, 562, 565, 577, 628, 717, 733], "frequencies_at_zone_boundary_cm-1": {"R": [-53, -53, -22, -18, 45, 45, 59, 59, 72, 72, 74, 74, 86, 86, 91, 92, 97, 98, 109, 109, 121, 121, 132, 132, 133, 133, 145, 145, 163, 164, 235, 235, 257, 257, 268, 270, 325, 326, 338, 339, 340, 340, 354, 354, 381, 381, 382, 382, 531, 531, 549, 550, 565, 565, 578, 579, 693, 693, 713, 713], "Z": [-41, -41, -40, -40, 46, 46, 47, 47, 64, 64, 65, 65, 83, 83, 87, 87, 100, 100, 100, 100, 135, 135, 136, 136, 137, 137, 152, 152, 172, 172, 239, 239, 241, 241, 259, 259, 326, 326, 326, 326, 345, 345, 346, 346, 382, 382, 390, 390, 540, 540, 548, 548, 548, 548, 570, 570, 671, 671, 724, 724], "X": [-30, -28, -20, -20, 44, 44, 47, 47, 52, 52, 74, 74, 85, 86, 91, 92, 102, 102, 106, 106, 108, 108, 128, 128, 133, 134, 158, 158, 164, 164, 248, 248, 255, 255, 260, 261, 326, 326, 334, 334, 340, 340, 355, 356, 380, 380, 386, 386, 538, 539, 550, 551, 553, 553, 578, 578, 675, 675, 717, 717], "M": [23, 24, 34, 35, 43, 43, 60, 61, 68, 68, 76, 77, 82, 82, 83, 83, 83, 83, 84, 85, 122, 123, 136, 136, 140, 140, 146, 147, 159, 160, 249, 249, 250, 253, 264, 267, 330, 330, 333, 334, 345, 345, 356, 356, 380, 382, 392, 392, 536, 538, 549, 549, 560, 560, 593, 593, 629, 629, 712, 719], "A": [32, 32, 42, 42, 49, 49, 49, 49, 71, 71, 71, 71, 72, 72, 83, 83, 106, 106, 107, 107, 117, 117, 122, 122, 144, 144, 145, 145, 155, 155, 250, 250, 258, 258, 260, 260, 330, 330, 339, 339, 339, 339, 357, 357, 385, 385, 386, 386, 532, 532, 556, 556, 577, 577, 577, 577, 654, 654, 712, 712]}, "dispersion_cm-1": {"(ζ, 0, 0)": {"ζ = 0": [-78, -78, 0, 0, 0, 7, 15, 37, 38, 58, 66, 75, 87, 94, 95, 99, 101, 101, 106, 110, 122, 124, 132, 134, 135, 151, 160, 162, 166, 180, 230, 233, 235, 248, 251, 284, 318, 323, 333, 334, 338, 339, 348, 348, 357, 371, 390, 403, 539, 544, 544, 552, 552, 562, 565, 577, 628, 647, 717, 733], "ζ = 1/4*": [-64, -55, 4, 8, 34, 35, 35, 51, 56, 67, 67, 74, 85, 88, 90, 91, 94, 103, 103, 106, 115, 117, 130, 132, 140, 141, 153, 158, 161, 178, 238, 241, 246, 251, 258, 272, 319, 327, 332, 336, 338, 343, 345, 363, 364, 367, 388, 399, 538, 540, 547, 552, 552, 560, 566, 583, 651, 659, 715, 730], "ζ = 1/2": [-30, -28, -20, -20, 44, 44, 47, 47, 52, 52, 74, 74, 85, 86, 91, 92, 102, 102, 106, 106, 108, 108, 128, 128, 133, 134, 158, 158, 164, 164, 248, 248, 255, 255, 260, 261, 326, 326, 334, 334, 340, 340, 355, 356, 380, 380, 386, 386, 538, 539, 550, 551, 553, 553, 578, 578, 675, 675, 717, 717]}, "(ζ, ζ, 0)": {"ζ = 0": [-78, -78, 0, 0, 0, 6, 17, 37, 38, 58, 66, 75, 87, 94, 95, 99, 101, 101, 106, 110, 122, 124, 132, 134, 135, 151, 160, 162, 166, 180, 231, 233, 235, 248, 251, 284, 318, 324, 333, 334, 338, 339, 348, 348, 356, 371, 390, 403, 539, 544, 544, 552, 553, 562, 565, 577, 628, 647, 717, 733], "ζ = 1/4*": [-41, -36, 11, 19, 34, 34, 36, 54, 61, 67, 74, 82, 83, 88, 89, 89, 93, 96, 97, 101, 109, 123, 125, 138, 141, 146, 150, 156, 160, 161, 244, 245, 251, 254, 262, 264, 321, 332, 332, 335, 341, 343, 347, 364, 368, 373, 387, 396, 532, 541, 551, 553, 554, 556, 570, 590, 650, 659, 712, 727], "ζ = 1/2": [23, 24, 34, 35, 43, 43, 60, 61, 68, 68, 76, 77, 82, 82, 83, 83, 83, 83, 84, 85, 122, 123, 136, 136, 140, 140, 146, 147, 159, 160, 249, 249, 250, 253, 264, 267, 330, 330, 333, 334, 345, 345, 356, 356, 380, 382, 392, 392, 536, 538, 549, 549, 560, 560, 593, 593, 629, 629, 712, 719]}, "(0, 0, ζ)": {"ζ = 0": [-78, -78, 0, 0, 0, 6, 9, 37, 38, 58, 58, 66, 86, 87, 94, 95, 101, 101, 110, 117, 122, 124, 132, 132, 134, 135, 160, 166, 180, 186, 230, 233, 235, 248, 250, 284, 323, 324, 333, 334, 338, 339, 348, 348, 368, 371, 390, 403, 539, 544, 544, 552, 553, 562, 565, 577, 628, 655, 717, 733], "ζ = 1/4*": [-66, -66, -21, -19, 23, 23, 45, 45, 52, 56, 56, 72, 83, 84, 92, 100, 100, 100, 111, 112, 119, 122, 133, 134, 136, 137, 153, 167, 176, 177, 233, 235, 242, 245, 248, 276, 324, 324, 330, 331, 341, 342, 347, 347, 374, 375, 388, 400, 538, 545, 545, 551, 551, 552, 564, 575, 651, 664, 719, 731], "ζ = 1/2": [-41, -41, -40, -40, 46, 46, 47, 47, 64, 64, 65, 65, 83, 83, 87, 87, 100, 100, 100, 100, 135, 135, 136, 136, 137, 137, 152, 152, 172, 172, 239, 239, 241, 241, 259, 259, 326, 326, 326, 326, 345, 345, 346, 346, 382, 382, 390, 390, 540, 540, 548, 548, 548, 548, 570, 570, 671, 671, 724, 724]}}, "density_of_states": {"bin_width_cm-1": 40, "percent_of_modes": [5, 12, 16, 12, 2, 1, 9, 0, 13, 7, 0, 0, 0, 8, 5, 0, 3, 3, 1], "percent_imaginary": 3.9}, "mean_frequency_cm-1": null, "zero_point_energy_meV_per_atom": null, "vibrational_entropy_J_per_K_mol_atoms": null, "isochoric_heat_capacity_J_per_K_mol_atoms": null}, "ground_state": {"method": "r²SCAN", "program": "our DFT code", "energy_above_hull_meV_per_atom": 17, "magnetic_order": "antiferromagnetic"}, "notes_on_the_results": {"notes": ["There are imaginary modes at 4 of the 6 wavevectors that were calculated. The lowest calculated mode is 78i cm⁻¹ at Γ. It has 77% of its kinetic energy on O and 23% on Ba. O moves furthest. So the crystal would distort at 0 K, unless zero-point motion prevents it. Heat can make such a structure stable, which harmonic phonons can't show.", "The optical frequencies at Γ are without the shift of the longitudinal modes, which takes none above the highest.", "The sums over the modes don't count as values, since they need every mode to be real. With every imaginary mode, which is 3.9% of all, taken as a real one of the same size, the sums over the zone give a mean frequency of 261 cm⁻¹, a zero-point energy of 48.6 meV per atom, and at 298 K an entropy of 31.2 and a heat capacity of 21.0 J/(K·mol of atoms). The lowest gap in the spectrum runs from 186 to 230 cm⁻¹.", "The forces are those of its calculated antiferromagnetic order at 0 K.", "The remaining notes are on the crystal's structure and ground state.", "The crystal lies 17 meV per atom above another structure of this formula, one from OQMD in space group C2/m.", "Without a U, the gap in r²SCAN of a compound with moments on an open d shell can be several times too narrow."]}, "run_times": {"this_property": ["Our DFT code, r²SCAN single point, 88 runs (spin-polarised): from 60 s (40 atoms, 128 k-points) to 8.8 min (80 atoms, 4×4×4 k-mesh) on 16 vCPUs, summing to 4.6 h.", "Our DFT code, PBEsol+U single point, 3 runs (40 atoms, spin-polarised): from 14 s (3×3×3 k-mesh) to 37 s (128 k-points) on 16 vCPUs (AMD EPYC), summing to 79 s.", "Our DFT code, PBEsol+U relaxation (40 atoms, 36 k-points, spin-polarised, 5 steps): 27 s on 16 vCPUs (AMD EPYC).", "Our DFT code, PBEsol+U single point with band energies, 3 runs (40 atoms, 54 k-points, spin-polarised): from 23 s (bands at 7 k-points) to 83 s (bands at 73 k-points) on 16 vCPUs (AMD EPYC), summing to 2.5 min.", "Our DFT code, PBEsol+U DFPT permittivity and Born charges with their ground state (40 atoms, 54 k-points, 96-point k-mesh for the field's response in a reduced basis, spin-polarised): 12 min on 32 vCPUs (AMD EPYC).", "phonopy, phonon spectrum and thermal properties from given force constants (20 atoms): 3 s on 4 vCPUs (AMD EPYC).", "phonopy, phonon density of states from given force constants (20 atoms): 2 s on 4 vCPUs (AMD EPYC).", "phonopy, phonon dispersion from given force constants (20 atoms): 2 s on 4 vCPUs (AMD EPYC).", "Together these used 81 vCPU-hours."]}}